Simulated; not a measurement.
{"fragment": "SiCl3I", "formula": "SiCl3I", "face": "tetragonal WSi₂(112)", "about": "Part of a network of reactions for the thermal atomic layer deposition of WSi2 on itself. The slab was cut from the crystal at rev-vdW-DF2's lattice (a = 3.226, c = 7.858 Å), and is 8.4 Å thick, with its lowest 57% of atoms held and Si outermost. In rev-vdW-DF2 it had the lowest surface energy of 19 endings of 9 low-index faces that aren't polar, each in its smallest cell, at chemical potentials midway between those of the film's equilibria with its two neighbouring solids. In rev-vdW-DF2's tests of this slab with Cl, CO and an adatom, a finer k-mesh than the energies' moved an energy of adsorption by up to 0.005 eV (0.3%), a wider cell (where the site was the same) by 0.04 eV (2.4%), and more held layers by 0.09 eV (5.5%), where the percentages are of those energies' mean size. Its outer atoms shift off their symmetric places, in patterns that lie within 0.02 eV a cell of one another. The film is taken to be this form of the crystal, though it may grow in another, or be amorphous.", "method": "Plane-wave PAW DFT. rev-vdW-DF2 made the structures and vibrations, from starts that learned potentials proposed, and r²SCAN+rVV10, optB88-vdW and RPBE are single points on those structures. optB88-vdW is close kin to rev-vdW-DF2, so their agreement shows little, and RPBE has no dispersion, so it binds large fragments too weakly. A star marks what is adsorbed. Each fragment is alone in its cell on a clean face, where a film that grows is crowded and rough. Energies are electronic, with no zero-point energy unless they say so. The slab is W24Si60, with its lowest 48 atoms held, in a cell of 1.24 nm² by 27.5 Å, with a dipole correction. Its k-mesh is 2×2 shifted for structures and 3×3 for energies, which are extrapolated from a Gaussian smearing of 0.2 eV. Each energy had a search for lower electronic states. rev-vdW-DF2's also tested for a magnet, and the other methods have spin only where it found one. Free molecules and solids were relaxed in rev-vdW-DF2 too, in cells and meshes of their own, and each method has one cutoff for them and the slab. Atoms count as bonded within 1.22 times the sum of their covalent radii plus 0.1 Å, and hollows of different stacking aren't told apart. Wavenumbers are with the slab held still, so by the reduced mass the stretch of a bond to one of its atoms is too low, by up to about half where that atom is much the lighter.", "search": "The learned potential PET-MAD relaxed 112 starts, which were made by bringing the free molecule down onto the face, so a form that lies behind a barrier isn't among them. It then tried 96 changes to the lowest. Another learned potential relaxed 144 more starts. DFT relaxed 5 of the proposed structures.", "known_errors": ["Against 9 binding energies of H, O and small molecules on Ru, Rh and Ir, derived from measurements, the mean absolute error was 0.33 eV (29% of the mean size) in rev-vdW-DF2, 0.49 (43%) in r²SCAN+rVV10, 0.33 (29%) in optB88-vdW and 0.29 (25%) in RPBE. In rev-vdW-DF2, all of them were too strong. RPBE's error is mostly that of NH₃ and two alkanes, which it binds too weakly or not at all. In rev-vdW-DF2, 7 differences between them of over 0.2 eV (0.61 on average) were 25% off, and 100% had the right sign. So rev-vdW-DF2 missed our pass mark (0.2 eV and 25%, with differences under 50% off and 85% right in sign). Trends between faces are barely tested. No measured case had a halogen, a precursor or a large ligand, or was on Mo or a compound.", "A random 75 early fragments were searched again, about three times as hard and from another seed. In rev-vdW-DF2 that found a state over 0.1 eV lower (3% of a mean formation energy) in 6 of them, by at most 0.8 eV. The larger ones among them had had about 50 to 65 starts on PET-MAD, where later ones have 112."], "adsorption_energy_eV": {"reaction": "SiCl3I(g) → SiCl3I*", "rev-vdW-DF2": -0.52, "r²SCAN+rVV10": -0.54, "optB88-vdW": -0.63, "RPBE": 0.24, "range": "0.87 eV, 180% of their mean size (0.11 eV without RPBE)", "signs": "differ, but only by RPBE's"}, "formation_energy_eV": {"reaction": "3 HCl(g) + SiH4(g) + HI(g) → SiCl3I* + 4 H2(g)", "rev-vdW-DF2": -3.52, "r²SCAN+rVV10": -3.68, "optB88-vdW": -3.72, "RPBE": -2.38, "range": "1.34 eV, 40% of their mean size (0.20 eV without RPBE)", "signs": "agree"}, "desorption": {"about": "Whole, by detailed balance with an ideal gas, assuming that every collision sticks with no barrier, on 15 sites a nm². It may react sooner. The adsorbate's atoms vibrate harmonically on a rigid slab, with imaginary modes and those under 50 cm⁻¹ raised to that, which understates the entropy of what is loosely bound.", "°C": [200, 300, 400], "rev-vdW-DF2_zero_point_change_on_adsorbing_eV": 0.02, "free_energy_of_adsorption_at_10_Pa_eV": {"rev-vdW-DF2": [0.76, 1.01, 1.26], "r²SCAN+rVV10": [0.74, 0.99, 1.24], "optB88-vdW": [0.65, 0.9, 1.15]}, "log10_rate_constant_per_s": {"rev-vdW-DF2": [11.8, 12.5, 13.1], "r²SCAN+rVV10": [11.6, 12.4, 12.9], "optB88-vdW": [10.6, 11.6, 12.2], "range": [1.2, 0.9, 0.9]}, "unbound_at_this_structure_or_too_weakly_bound_for_a_rate_in": ["RPBE"]}, "in_rev-vdW-DF2": {"bonded": "no bond to the slab", "bonds_to_the_slab_Å": "none, and the nearest contact is 3.53 Å", "own_bonds_Å": {"Cl1–Si2": 2.05, "Si2–Cl3": 2.04, "Si2–Cl4": 2.05, "Si2–I5": 2.44}, "bader_charge_e": -0.04, "bader_charges_e": {"Cl1": -0.73, "Si2": 2.56, "Cl3": -0.71, "Cl4": -0.72, "I5": -0.43}, "work_function_eV": {"clean": 4.63, "with_it": 4.59}, "largest_move_of_a_slab_atom_Å": 0.04, "wavenumbers_cm-1": "8 10 12 27 31 34 109 112 153 180 183 306 485 560 575", "structure_Å": "Cl1 0.00 0.00 3.22; Si2 -0.18 -1.93 3.86; Cl3 -0.01 -1.97 5.89; Cl4 -2.04 -2.62 3.35; I5 1.53 -3.34 2.83"}, "run_times": ["a search for a fragment's poses with the learned potential PET-MAD (89 atoms): 413 s on 16 vCPUs (AMD EPYC).", "relaxations with a learned potential, and not DFT (89 atoms): 19 s on one shared H100.", "rev-vdW-DF2 relaxation of a slab, 6 runs (84 to 89 atoms): 26 to 301 s each on 16 vCPUs (AMD EPYC, Intel Xeon).", "rev-vdW-DF2 single point on a slab, with a search for lower electronic states, 3 runs (84 to 89 atoms): 15 to 298 s each on 16 vCPUs (AMD EPYC).", "r²SCAN+rVV10 single point on a slab, with a search for lower electronic states, 2 runs (84 to 89 atoms): 90 to 191 s each on 16 vCPUs (AMD EPYC, Intel Xeon).", "optB88-vdW single point on a slab, with a search for lower electronic states, 2 runs (84 to 89 atoms): 30 to 43 s each on 16 vCPUs (AMD EPYC).", "RPBE single point on a slab, with a search for lower electronic states, 2 runs (84 to 89 atoms): 39 to 45 s each on 16 vCPUs (Intel Xeon).", "rev-vdW-DF2 force constants of an adsorbate by finite differences in the DFT code (89 atoms): 510 s on 16 vCPUs (Intel Xeon)."]}